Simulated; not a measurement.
{"series": "Ions by the loss of Cl from MCl2(NH3), in the gas", "what_changes": "the central atom, M", "about": "These values are gathered from the members' own records, and the series may have further members that aren't given here. A pair of members is compared in the methods that have both. The methods disagree on it if two put it in opposite orders, each by more than any stated margin, and it's otherwise too close to tell if one is within that margin. Signs are counted likewise. A percentage is null where the mean size is within the margin. Agreement between methods doesn't show that they're right.", "quantities": [{"quantity": "the threshold at 0 K of dissociative attachment, with the electron on what is lost, in eV"}, {"quantity": "the threshold at 0 K of dissociative ionisation, in eV", "methods_and_checks": ["A threshold is the least energy that an electron has to bring for the parts at rest, with no barrier or resonance calculated, and a negative one means that the step gives out energy. Single points in PySCF, in a triple-zeta basis with diffuse functions (quadruple zeta for CCSD(T)), on ωB97X-D3(BJ) structures, with a shared spin–orbit shift and, unless the value is vertical, zero-point energy. A member may never have been made. Each ion has the lowest form that any start reached. Other isomers weren't searched for, and may lie lower. The check that follows covers only the members that are marked as within it. On 16 measured thresholds of dissociative ionisation (of halomethanes, three hydrides and three carbonyls), ωB97M-V is off by a mean of 0.25 eV (2.1%), which passes the limit of 3% that was set beforehand, as do its trends."], "members": [{"member": "e⁻ + TiCl2(NH3) → TiCl(NH3)⁺ + Cl + 2 e⁻", "ωB97M-V": 10.98, "PBE0-D3(BJ)": 10.99, "r²SCAN-D4": 11.06, "B2GP-PLYP-D3(BJ)": 11.0, "CCSD(T)": 11.09}, {"member": "e⁻ + HfCl2(NH3) → HfCl(NH3)⁺ + Cl + 2 e⁻", "note": "In ωB97M-V, HfCl2(NH3) is a mixture of spins (⟨S²⟩ is 0.24, against 0.00 for a pure singlet), and no energy is corrected for that. In ωB97M-V, HfCl(NH3)⁺ is a mixture of spins (⟨S²⟩ is 0.30, against 0.00 for a pure singlet), and no energy is corrected for that.", "ωB97M-V": 10.76, "PBE0-D3(BJ)": 10.79, "r²SCAN-D4": 10.9, "B2GP-PLYP-D3(BJ)": 10.77, "CCSD(T)": 10.78}, {"member": "e⁻ + CoCl2(NH3) → CoCl(NH3)⁺ + Cl + 2 e⁻", "ωB97M-V": 11.05, "PBE0-D3(BJ)": 10.99, "r²SCAN-D4": 11.15, "B2GP-PLYP-D3(BJ)": 10.95, "CCSD(T)": 11.06}, {"member": "e⁻ + NiCl2(NH3) → NiCl(NH3)⁺ + Cl + 2 e⁻", "note": "In ωB97M-V, NiCl(NH3)⁺ slid away from the electronic state that it started in.", "ωB97M-V": 11.12, "PBE0-D3(BJ)": 11.08, "r²SCAN-D4": 11.17, "B2GP-PLYP-D3(BJ)": 11.11, "CCSD(T)": 11.19}, {"member": "e⁻ + ZnCl2(NH3) → ZnCl(NH3)⁺ + Cl + 2 e⁻", "ωB97M-V": 10.74, "PBE0-D3(BJ)": 10.71, "r²SCAN-D4": 10.82, "B2GP-PLYP-D3(BJ)": 10.67, "CCSD(T)": 10.73}, {"member": "e⁻ + BCl2(NH3) → BCl(NH3)⁺ + Cl + 2 e⁻", "ωB97M-V": 10.87, "PBE0-D3(BJ)": 10.94, "r²SCAN-D4": 10.93, "B2GP-PLYP-D3(BJ)": 10.78, "CCSD(T)": 10.87}, {"member": "e⁻ + AlCl2(NH3) → AlCl(NH3)⁺ + Cl + 2 e⁻", "ωB97M-V": 10.88, "PBE0-D3(BJ)": 10.93, "r²SCAN-D4": 11.0, "B2GP-PLYP-D3(BJ)": 10.86, "CCSD(T)": 10.97}, {"member": "e⁻ + GaCl2(NH3) → GaCl(NH3)⁺ + Cl + 2 e⁻", "ωB97M-V": 10.65, "PBE0-D3(BJ)": 10.63, "r²SCAN-D4": 10.74, "B2GP-PLYP-D3(BJ)": 10.6, "CCSD(T)": 10.68}, {"member": "e⁻ + InCl2(NH3) → InCl(NH3)⁺ + Cl + 2 e⁻", "ωB97M-V": 10.47, "PBE0-D3(BJ)": 10.4, "r²SCAN-D4": 10.5, "B2GP-PLYP-D3(BJ)": 10.37, "CCSD(T)": 10.45}, {"member": "e⁻ + SiCl2(NH3) → SiCl(NH3)⁺ + Cl + 2 e⁻", "ωB97M-V": 10.57, "PBE0-D3(BJ)": 10.67, "r²SCAN-D4": 10.72, "B2GP-PLYP-D3(BJ)": 10.54, "CCSD(T)": 10.58}, {"member": "e⁻ + GeCl2(NH3) → GeCl(NH3)⁺ + Cl + 2 e⁻", "ωB97M-V": 10.41, "PBE0-D3(BJ)": 10.44, "r²SCAN-D4": 10.53, "B2GP-PLYP-D3(BJ)": 10.38, "CCSD(T)": 10.42}, {"member": "e⁻ + SnCl2(NH3) → SnCl(NH3)⁺ + Cl + 2 e⁻", "ωB97M-V": 10.32, "PBE0-D3(BJ)": 10.3, "r²SCAN-D4": 10.4, "B2GP-PLYP-D3(BJ)": 10.25, "CCSD(T)": 10.31}], "agreement": {"margin": 0.05, "all methods": {"on_each_member's_sign": {"agree": 12, "disagree": 0}, "on_each_pair's_order": {"agree": 55, "disagree": 0, "too_close_to_tell": 11}}, "PBE0-D3(BJ) against ωB97M-V": {"on_each_member's_sign": {"agree": 12, "disagree": 0}, "on_each_pair's_order": {"agree": 58, "disagree": 0, "too_close_to_tell": 8}, "mean_difference": 0.00417, "mean_absolute_difference_as_percent_of_the_mean_size": 0.4, "mean_absolute_difference_in_changes_between_members_as_percent_of_their_mean_size": 20.4}, "r²SCAN-D4 against ωB97M-V": {"on_each_member's_sign": {"agree": 12, "disagree": 0}, "on_each_pair's_order": {"agree": 60, "disagree": 0, "too_close_to_tell": 6}, "mean_difference": 0.0917, "mean_absolute_difference_as_percent_of_the_mean_size": 0.9, "mean_absolute_difference_in_changes_between_members_as_percent_of_their_mean_size": 13.9}, "B2GP-PLYP-D3(BJ) against ωB97M-V": {"on_each_member's_sign": {"agree": 12, "disagree": 0}, "on_each_pair's_order": {"agree": 61, "disagree": 0, "too_close_to_tell": 5}, "mean_difference": -0.045, "mean_absolute_difference_as_percent_of_the_mean_size": 0.5, "mean_absolute_difference_in_changes_between_members_as_percent_of_their_mean_size": 16.0}, "CCSD(T) against ωB97M-V": {"on_each_member's_sign": {"agree": 12, "disagree": 0}, "on_each_pair's_order": {"agree": 61, "disagree": 0, "too_close_to_tell": 5}, "mean_difference": 0.0258, "mean_absolute_difference_as_percent_of_the_mean_size": 0.3, "mean_absolute_difference_in_changes_between_members_as_percent_of_their_mean_size": 15.1}}}, {"quantity": "the threshold at 0 K of dissociative attachment, with the electron on what remains, in eV"}]}